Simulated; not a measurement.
{"formula": "HoMgIn", "space_group": "P-62m", "property": "surface energy and work function", "of": {"face": "(1 1 -2 1)", "terminations": ["MgIn, with Ho at 0.40 Å beneath it as cut", "2 In, with 2 Ho at 0.19 Å beneath it as cut"]}, "method": {"name": "r²SCAN on a slab", "program": "our DFT code", "known_error": "In our r²SCAN tests, work functions were 0.2 eV too low on average and up to 0.7 (37 faces of 16 crystals), and five elements' mean surface energies within 21% of measurement; compounds' are untested."}, "notes": ["The surface stress is rough: in our test on one face of a metal, it went from 0.8 to 1.9 N/m with the mesh and the thickness.", "The cut breaks 11.7 Ho–Mg (3.35 to 3.65 Å), 9.1 Ho–In (3.21 to 3.25 Å), 6.5 Mg–In (2.89 to 2.94 Å), 5.2 Ho–Ho (3.83 Å) and 2.6 Mg–Mg (3.12 Å) bonds per nm², for the two new faces together.", "The slab's two sides differ, so its energy and stress are their means, and any pair of numbers is in the order of the terminations.", "The slab is bare and stoichiometric. A learned potential (PET-OMat) chose its cut and starting positions, from which r²SCAN relaxed it, with its middle held. A reconstruction may have been missed, and no other thickness was tried.", "The remaining notes are on the crystal's structure and ground state.", "Ho is calculated as trivalent, with its 4f electrons held in the core, so their moment and levels are left out. Its PAW file is pslibrary's, regenerated with an added f projector that was set by agreement with VASP."], "caution": "The crystal's structure or ground state is in some doubt; see the notes after the results.", "values": {"mean_surface_energy_J_per_m2": 1.11, "work_function_eV": [3.79, 4.0], "mean_tensile_surface_stress_averaged_over_directions_N_per_m": 0.7, "outer_atoms_move_out_from_slab_middle_A": [{"Mg": -0.01, "In": -0.04}, {"In": -0.01}]}, "structure": {"cell": {"a": 7.469, "c": 4.644}, "sites": [["Ho", "3f", 0.4349, 0, 0], ["Mg", "3g", 0.7585, 0, 0.5], ["In", "1a", 0, 0, 0], ["In", "2d", "1/3", "2/3", 0.5]], "relaxed_in": "r²SCAN", "starting_structure": "a calculated one from the Materials Project", "slab": {"atoms": 36, "thickness_A": 11.6, "surface_cell": {"a": 8.8, "b": 8.8, "gamma": 94.7}}}, "ground_state": {"method": "r²SCAN", "program": "our DFT code", "energy_above_hull_meV_per_atom": 0, "magnetic_order_without_4f_moments": "none"}, "notes_on_the_results": {"notes": ["The remaining notes are on the crystal's structure and ground state.", "Learned potentials relaxed some other structures of this formula and put them higher, and DFT didn't calculate them, so one may still be lower."]}, "run_times": {"this_property": ["The learned potential PET-OMat, first guess at the structure, which DFT may not use (9 atoms): 9 s on 4 vCPUs (AMD EPYC).", "The learned potential PET-OMat, screening and relaxations of candidate slabs, 3 runs (at most 112 atoms): from 21 s (1 face) to 4.8 min (11 faces) on 16 vCPUs (AMD EPYC), summing to 6.0 min.", "Our DFT code, r²SCAN relaxation in a fixed cell, 4 runs (cell with vacuum): from 24 s (18 atoms, 40 k-points, 5 steps) to 59 s (36 atoms, 25 k-points, 4 steps) on 16 vCPUs (AMD EPYC), summing to 2.4 min.", "Our DFT code, r²SCAN single point, 4 runs (cell with vacuum): from 35 s (27 atoms, 64 k-points) to 1.8 min (36 atoms, 49 k-points) on 16 vCPUs (AMD EPYC), summing to 3.9 min.", "Our DFT code, r²SCAN single point, 3 runs (9 atoms): from 30 s (896 k-points) to 2.7 min (1,127 k-points) on 4 vCPUs (AMD EPYC), summing to 5.4 min.", "Together these used 3.6 vCPU-hours.", "These runs were for 4 cuts of its faces together."]}}